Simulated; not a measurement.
{"formula": "Sc3GaC", "space_group": "Pm-3m", "property": "phonon-limited electrical resistivity", "method": {"name": "An attempt at harmonic phonons and their coupling to the electrons by linear response in r²SCAN, without spin–orbit coupling, and then at the Boltzmann equation, whose result our own script scales to the converged plasma energy", "program": "dft"}, "notes": ["The DFT code relaxed the crystal again in r²SCAN, where its volume is the same. Linear response gave its harmonic phonons and their coupling to the electrons, on a mesh that stands for a supercell 13 Å wide. The electrons' smearing of 0.4 eV, with which the phonons were calculated, can hide a weak charge-density wave. For the sums over the Fermi surface, the phonons and their coupling were interpolated onto a much denser mesh."], "caution": "Some of these results are doubtful; see the notes after them.", "structure": {"cell": {"a": 4.467}, "sites": [["Sc", "3c", 0, 0.5, 0.5], ["Ga", "1a", 0, 0, 0], ["C", "1b", 0.5, 0.5, 0.5]], "relaxed_in": "r²SCAN", "starting_structure": "a calculated one from the Materials Project"}, "values": {"resistivity_300K_microohm_cm": null}, "ground_state": {"method": "r²SCAN", "program": "dft", "energy_above_hull_meV_per_atom": 0, "magnetic_order": "none"}, "notes_on_the_results": {"notes": ["No value is given. It is a semimetal or a poor metal, with a plasma energy of 0.6 eV in r²SCAN, whose few carriers depend too much on the functional and the mesh.", "The run's numbers follow all the same. They may be far off.", "By the Boltzmann equation, phonons give a perfect crystal 40.5 μΩ cm at 300 K.", "Carriers, in r²SCAN: a plasma energy of 0.64 eV, 0.06 states per eV per atom at the Fermi level, and a root mean square speed of 0.22 × 10⁶ m/s.", "Scattering: λ = 0.02, and λ_tr = 0.02 with each collision counted by how much it turns the current. Half of λ_tr comes from phonons under 18.2 meV. The lifetime, by Drude's formula, is 297 fs.", "In μΩ cm, the resistivity is 1207 λ_tr over the square of the plasma energy in eV, times 0.89 for how fully 300 K excites the phonons, and times 0.91 for the rest: the current favours the states that scatter least, and the bands change within kT of the Fermi level. With only the temperature and the phonons' excitation changed, as in Ziman's formula, it rises by 0.400% per K at 300 K, and falls to 5.24 μΩ cm at 77 K, where that formula errs high. Half of the resistivity at 77 K comes from phonons under 16.8 meV.", "The mean free path, weighted by the current, is 74.1 nm. A square wire 8 nm wide along an edge of the cubic cell would have 439 μΩ cm, if its walls scatter every electron diffusely. Wires in other directions may differ: in our two tests on cubic metals, they gave up to 7% more in NiAl, and about twice as much in ReO₃.", "By Drude's formula, the resistivity is scaled from the plasma energy on the Fermi surface's mesh to the converged one. The mean free path isn't scaled, and its change with the mesh isn't given. With an eighth of the points on the mesh for the Fermi surface, the resistivity comes out 6% higher, and the wire's differs by 1%. The density of states on the mesh for the Fermi surface is 5% below the converged one, so λ is probably about as much too low. The figure that is given for the states at the Fermi level is the converged one, and not the mesh's. The phonons' own mesh wasn't refined. The phonons were calculated directly at none of the wavevectors that would double the primitive cell, so an instability there could be missed.", "The remaining notes are on the crystal's structure and ground state.", "The ground state's bands, in r²SCAN, touch or overlap only slightly, and that functional can close a real gap."], "on_the_method": {"known_error": "In our tests it gave 0.35 to 1.6 times the measured resistivities of 37 compounds, and typically 0.85 times. Those runs had passed the checks that this one failed."}}, "run_times": {"this_property": ["r²SCAN single point, 2 runs (5 atoms): 3 s (5×5×5 k-mesh) and 5 s (11×11×11 k-mesh) on 4 vCPUs.", "r²SCAN relaxation (5 atoms, 500 k-points, 2 steps): 4 s on 4 vCPUs (AMD EPYC 9R45).", "r²SCAN DFPT electron–phonon coupling with its ground state, Boltzmann resistivity and Eliashberg equations (5 atoms, 9×9×9 k-mesh, 3×3×3 q-mesh, 22×22×22 fine k- and q-mesh): 7.8 min on 32 vCPUs (AMD EPYC).", "Together these used 4.2 vCPU-hours."]}}